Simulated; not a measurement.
{"formula": "C18H20CuN6O14", "space_group": "P-1", "property": "Bader charges", "method": {"name": "r²SCAN+rVV10, with Bader's analysis of the density", "program": "our DFT code", "known_error": "In our tests on over 100 crystals, our DFT code's and VASP's mean charges of an element differed by 0.01 e in the median, and by about 0.3 e at most, in perchlorates, where our DFT code's match a calculation with all the electrons."}, "notes": ["Sites are numbered by element in the order of the structure's list, and are given only where an element's atoms differ by 0.05 e or more.", "A Bader charge is not an oxidation state: in a salt it's usually smaller, and in an alloy it also counts how the atoms share the space.", "Our own script averages the atoms' charges, and gives any maximum of the density on a bond between two like atoms of a non-metal or metalloid to those atoms.", "The remaining notes are on the crystal's structure and ground state.", "Without a U, the gap in r²SCAN+rVV10 of a compound with moments on an open d shell can be several times too narrow.", "r²SCAN+rVV10 can choose the wrong magnetic order, or give one to a crystal that really has none."], "caution": "The crystal's structure or ground state is in some doubt; see the notes after the results.", "structure": {"cell": {"a": 6.748, "b": 7.777, "c": 10.937, "alpha": 77.42, "beta": 86.31, "gamma": 75.26}, "sites": [["Cu", "1a", 0, 0, 0], ["C", "2i", 0.0271, 0.6364, 0.7522], ["C", "2i", 0.1082, 0.0842, 0.7368], ["C", "2i", 0.2708, 0.1688, 0.7654], ["C", "2i", 0.2814, 0.1509, 0.3536], ["C", "2i", 0.3081, 0.1858, 0.8899], ["C", "2i", 0.3889, 0.229, 0.6657], ["C", "2i", 0.475, 0.2676, 0.899], ["C", "2i", 0.4055, 0.6776, 0.2009], ["C", "2i", 0.4506, 0.6958, 0.3185], ["O", "2i", 0.0171, 0.9641, 0.1782], ["O", "2i", 0.099, 0.0635, 0.627], ["O", "2i", 0.2122, 0.1286, 0.9879], ["O", "2i", 0.1907, 0.5683, 0.4109], ["O", "2i", 0.3939, 0.3285, 0.0952], ["O", "2i", 0.3528, 0.6844, 0.5238], ["O", "2i", 0.2868, 0.7261, 0.962], ["N", "2i", 0.0577, 0.2281, 0.3615], ["N", "2i", 0.3248, 0.6457, 0.4235], ["N", "2i", 0.5299, 0.2906, 0.0189], ["H", "2i", -0.0112, 0.1185, 0.3732], ["H", "2i", -0.0328, 0.5174, 0.7593], ["H", "2i", -0.0191, 0.6976, 0.8331], ["H", "2i", 0.0219, 0.2826, 0.4396], ["H", "2i", 0.1931, 0.6003, 0.7431], ["H", "2i", 0.3104, 0.0925, 0.2706], ["H", "2i", 0.3264, 0.0463, 0.4378], ["H", "2i", 0.3617, 0.2576, 0.3458], ["H", "2i", 0.2808, 0.6209, 0.1865], ["H", "2i", 0.3563, 0.2152, 0.5735]], "relaxed_in": "r²SCAN+rVV10", "starting_structure": "a measured one from the Crystallography Open Database"}, "values": {"mean_charges_e": {"Cu": 1.28, "C": 0.42, "O": -0.81, "N": -0.16, "H": 0.17}, "charges_of_unlike_sites_e": {"C1": 0.27, "C2": 1.72, "C3": -0.02, "C4": 0.27, "C5": 0.89, "C6": 0.01, "C7": 0.27, "C8": 0.07, "C9": 0.32, "O1": -1.22, "O2": -1.26, "O3": -1.18, "O4": -0.52, "O5": -0.48, "O6": -0.52, "O7": -0.52, "N1": -1.11, "N2": 0.3, "N3": 0.34, "H1": 0.53, "H2": 0.05, "H3": 0.11, "H4": 0.47, "H5": 0.07, "H6": 0.08, "H7": 0.07, "H8": 0.08, "H9": 0.14, "H10": 0.13}, "mean_basin_volumes_Å3": {"Cu": 10.0, "C": 8.8, "O": 15.3, "N": 7.9, "H": 5.0}}, "ground_state": {"method": "r²SCAN+rVV10", "program": "our DFT code", "energy_above_hull_meV_per_atom": 399, "magnetic_order": "ferromagnetic", "kind_of_order_is_decided_in_this_method": false}, "notes_on_the_results": {"notes": ["The remaining notes are on the crystal's structure and ground state.", "The crystal's relaxation moved far from the starting structure.", "Its volume ends 8% smaller and its cell's b ends 8% shorter than in the measured structure from which it began. The calculation leaves out thermal and zero-point expansion.", "The magnetic order is undecided, since the lowest states are too close to rank with confidence."]}, "run_times": {"this_property": ["Our DFT code, r²SCAN+rVV10 single point with Bader charges (59 atoms, 96 k-points, spin-polarised): 2.9 min on 16 vCPUs (Intel Xeon)."]}}